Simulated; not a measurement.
{"formula": "Ca2InVO6", "space_group": "P2_1/c", "property": "electric field gradients and quadrupole couplings", "method": {"name": "r²SCAN", "program": "dft", "known_error": "In our tests on 74 crystals, 83 quadrupole couplings of various elements lay typically 10% from the measured ones, and within 25% four times in five, though small ones can be far off."}, "notes": ["The gradients are for atoms at rest. Vzz is the tensor's principal value of largest size. A coupling is the size of eQVzz/h, for the isotope's tabulated quadrupole moment Q (Stone, IAEA, INDC(NDS)-0833, 2021). A site's number counts its element's sites in the structure's order.", "Spin–orbit coupling is left out, which can move the gradients at and beside In. In our tests it moved some heavy elements' by next to nothing, and Bi's in Bi₂Se₃ by over half.", "The remaining notes are on the crystal's structure and ground state.", "In our tests on thirteen oxides of pentavalent V, the gap in r²SCAN was from 13% narrower than the measured one to 30% wider, and more often wider."], "caution": "Some of these results are doubtful; see the notes after them.", "structure": {"cell": {"a": 5.404, "b": 5.593, "c": 9.45, "beta": 125.08}, "sites": [["Ca", "4e", 0.2346, 0.0553, 0.7485], ["In", "2a", 0, 0, 0], ["V", "2d", 0.5, 0, 0.5], ["O", "4e", 0.172, 0.1861, 0.4534], ["O", "4e", 0.2641, 0.7207, 0.446], ["O", "4e", 0.3634, 0.0323, 0.2677]], "relaxed_in": "r²SCAN", "starting_structure": "a guess, made by putting other elements into a known structure and scaling its cell"}, "values": {"sites": {"Ca": {"Vzz_1e21_V_per_m2": -2.29, "asymmetry": 0.19, "isotope": "43Ca", "quadrupole_coupling_size_MHz": 2.26, "highest_NQR_line_MHz": 0.482}, "In": {"Vzz_1e21_V_per_m2": -2.0, "asymmetry": 0.39, "Vzz_axis": "at 32° to its shortest bond (to O)", "isotope": "115In", "quadrupole_coupling_size_MHz": 37.3, "highest_NQR_line_MHz": 6.14}, "V": {"Vzz_1e21_V_per_m2": 0.72, "asymmetry": 0.93, "isotope": "51V", "quadrupole_coupling_size_MHz": 0.906, "highest_NQR_line_MHz": 0.176}, "O1": {"Vzz_1e21_V_per_m2": 5.09, "asymmetry": 0.24, "isotope": "17O", "quadrupole_coupling_size_MHz": 3.15, "highest_NQR_line_MHz": 0.934}, "O2": {"Vzz_1e21_V_per_m2": 5.29, "asymmetry": 0.22, "isotope": "17O", "quadrupole_coupling_size_MHz": 3.28, "highest_NQR_line_MHz": 0.973}, "O3": {"Vzz_1e21_V_per_m2": 5.42, "asymmetry": 0.08, "isotope": "17O", "quadrupole_coupling_size_MHz": 3.35, "highest_NQR_line_MHz": 1.0}}}, "ground_state": {"method": "r²SCAN", "program": "dft", "energy_above_hull_meV_per_atom": 89, "magnetic_order": "none"}, "notes_on_the_results": {"notes": ["By Löwdin's projections, In's p orbital along the axis of Vzz holds 0.44 electrons, and the two across it 0.42 each on average. These counts move charge from anions to cations, so they compare only between sites with like neighbours, and to about 0.03 electron. In our tests an imbalance of under 0.2 electron followed the gradient poorly.", "Where the asymmetry is near 1, Vzz's sign and axis say little."]}, "run_times": {"this_property": ["r²SCAN single point with electric field gradients (20 atoms, 168 k-points): 9 s on 16 vCPUs (AMD EPYC).", "r²SCAN single point (20 atoms, 168 k-points): 13 s on 16 vCPUs (AMD EPYC).", "Together these used 5.9 vCPU-minutes."]}}